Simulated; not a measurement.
{"formula": "Ta12Sn3Sb", "space_group": "Pmmm", "property": "optical response and colour of a metal", "method": {"name": "r²SCAN", "program": "dft", "known_error": "In our tests on 21 metals, its reflectance near 633 nm missed the measured one by 4 percentage points in the median, but by 19 to 28 in copper, TiN and AuAl₂, and in an earlier test by 38 in VN."}, "notes": ["The spectrum is that of independent particles, without local fields or spin–orbit coupling. The free electrons' damping isn't calculated, but taken as 0.1 eV. The transitions between bands are smeared by 0.1 eV, and their lifetimes, which would smooth peaks and dips, are left out.", "A reflectance is a flat surface's at normal incidence, and the colour is that of its mirror reflection in daylight. They and ε are means over polarisations. The film is free-standing and has that mean ε, and the sunlight is AM1.5G. The sphere is far smaller than the wavelength, and a value for a range is a mean over photon energy.", "The lowest plasmon is taken as the first energy at which ε₁ rises through zero with an ε₂ under 2, or under 5 if that zero is sharp. The strongest peak of energy loss can lie far higher. Over 8 eV ε₁ often grazes zero, so the plasmon can be many eV wide, and another zero could have counted. Its energy hasn't been tested against measurement."], "values": {"unscreened_plasma_energy_of_free_electrons_eV": 3.34, "polarisation_of_plasmon_and_onset": "none, as they are those of the mean ε", "lowest_plasmon_eV": 19.61, "interband_onset_eV": null, "reflectance_percent": {"450 nm": 52, "550 nm": 54, "633 nm": 56, "650 nm": 57}, "permittivity_at_633_nm": {"ε1": 4.6, "ε2": 27}, "interband_ε2": {"0.5 eV": 58, "0.75 eV": 41, "1 eV": 27, "1.25 eV": 25, "1.5 eV": 29, "2 eV": 26, "3 eV": 17, "5 eV": 12}, "colour_CIELAB": {"L*": 79, "a*": 0, "b*": 3, "C*": 3}, "sunlight_absorbed_by_an_opaque_piece_percent": 44, "daylight_through_a_10_nm_film_percent": 18, "width_of_hyperbolic_range_eV": 0.0, "absorption_of_a_small_sphere_in_water_um2_per_um3": {"400 to 700 nm": 11, "700 to 1350 nm": 4.3}, "mean_interband_ε2_from_800_to_2500_nm": 34}, "structure": {"cell": {"a": 5.287, "b": 5.288, "c": 10.577}, "sites": [["Ta", "2m", 0, 0.25, 0], ["Ta", "2n", 0, 0.2508, 0.5], ["Ta", "2s", 0.5, 0, 0.1247], ["Ta", "2s", 0.5, 0, 0.3752], ["Ta", "4x", 0.2505, 0.5, 0.2511], ["Sn", "1f", 0.5, 0.5, 0], ["Sn", "2q", 0, 0, 0.2499], ["Sb", "1h", 0.5, 0.5, 0.5]], "relaxed_in": "r²SCAN", "starting_structure": "a guess, made by putting other elements into another crystal's structure, and relaxing or resizing it with learned potentials"}, "ground_state": {"method": "r²SCAN", "program": "dft", "energy_above_hull_meV_per_atom": 0, "magnetic_order": "none"}, "notes_on_the_results": {"notes": ["The free electrons' plasma energy is 3.34 eV (3.3 along a, 3.3 along b and 3.4 along c). The mean ε₁ first rises through zero at 1.00 eV, but with an ε₂ of 29 that is too damped to count as a plasmon. The lowest zero that is sharp, or has little loss, is the plasmon at 19.61 eV.", "The mean ε₂ of the transitions between bands is already over 1 at 0.3 eV, the lowest energy that is looked at, so no onset is given. A clear window, in which it stays under 1 just above the plasmon, is looked for only where the plasmon lies under 5 eV.", "The absorption of a small sphere of it in water has no strong, clear peak between 0.5 and 5 eV, but rises to 41 μm² per μm³ by 5 eV. The sphere's plasmon needs ε₁ near −3.5 and a small ε₂.", "From 4.62 eV to 4.76 eV, ε₁ is negative for one polarisation and positive for another, and that is the widest of several such stretches. But to count as hyperbolic it has to be larger in size than ε₂ in both, and no such range is 0.05 eV wide. Within that stretch it comes nearest at 4.69 eV, where ε is −0.28 + 13i along a, 0.27 + 13i along b and 0.15 + 12i along c."]}, "run_times": {"this_property": ["r²SCAN single point with independent-particle optics (16 atoms, 196 k-points, 98-point k-mesh for the optics, 254 bands, k·p interpolation between the k-points): 9.3 min on 4 vCPUs (Intel Xeon)."]}}